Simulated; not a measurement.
{"material": "amorphous Ti₉₀Bi₁₀ oxide", "nominal_atomic_percent": {"Bi": 3.39, "O": 66.1, "Ti": 30.51}, "how_its_cells_were_made": "The learned potential PET-MAD-S 1.6 cooled 6 melts of about 100 atoms (starting temperature 2700 to 3500 K) at 60 to 77 K/ps, with its pressure corrected to DFT's, to 45% of their starting temperature, and then to 300 K in a few ps. VASP, in r²SCAN+rVV10 without spin, then relaxed each glass's atoms and volume at 0 K. Springs kept the hot anions from pairing. So fast a quench leaves more disorder than a real glass has, and the composition may really crystallise or unmix.", "cell": "Number 4 of 6. One cell's values scatter about the glass's.", "atoms_in_the_cell": {"Bi": 4, "O": 66, "Ti": 30}, "structure": {"method": "A learned potential's quench, last relaxed in r²SCAN+rVV10 by our DFT code.", "cubic_cell_side_angstrom": 10.593, "positions_angstrom": {"Bi": [[9.87, 6.92, 2.34], [6.04, 6.37, 8.0], [5.26, 7.98, 3.79], [3.9, 4.29, 0.48]], "O": [[4.28, 1.33, 2.62], [2.3, 0.9, 5.02], [9.36, 4.51, 5.28], [9.79, 0.51, 2.57], [7.98, 5.8, 2.9], [0.4, 6.43, 4.16], [8.58, 3.1, 2.25], [1.12, 8.32, 1.5], [3.02, 8.36, 10.4], [7.46, 0.01, 9.13], [6.51, 8.45, 8.57], [0.03, 6.8, 10.37], [5.74, 6.93, 2.0], [4.06, 0.25, 10.44], [0.84, 9.31, 3.96], [0.12, 0.01, 7.21], [1.54, 2.82, 7.11], [10.28, 1.78, 5.17], [1.49, 3.77, 4.43], [6.6, 8.83, 5.75], [8.27, 8.53, 3.49], [9.01, 10.39, 4.81], [0.27, 5.01, 2.03], [2.43, 2.7, 9.61], [6.08, 5.96, 5.15], [7.89, 7.13, 10.38], [6.56, 3.68, 4.18], [6.19, 9.79, 2.86], [5.54, 5.77, 10.07], [4.04, 5.37, 6.96], [4.3, 2.77, 4.93], [9.76, 9.09, 9.56], [10.37, 8.2, 5.92], [1.19, 0.02, 10.47], [9.55, 6.95, 7.9], [0.22, 4.8, 7.23], [9.28, 2.48, 7.4], [5.06, 0.41, 5.66], [3.66, 5.25, 4.23], [1.57, 1.11, 2.68], [7.97, 4.91, 8.27], [6.2, 3.46, 6.61], [4.87, 10.2, 7.99], [7.1, 1.33, 3.85], [6.97, 2.62, 9.39], [8.5, 9.54, 7.11], [1.35, 8.18, 8.39], [5.95, 4.16, 1.52], [3.0, 8.9, 5.76], [8.18, 9.94, 1.05], [9.38, 1.75, 0.13], [2.63, 7.26, 3.48], [1.64, 6.6, 6.27], [2.32, 5.33, 9.0], [0.81, 2.74, 1.06], [7.25, 1.14, 6.68], [2.9, 5.91, 1.45], [2.55, 0.37, 7.9], [5.84, 9.16, 0.25], [6.5, 1.35, 1.27], [10.37, 4.23, 9.71], [4.16, 7.6, 8.26], [3.87, 9.2, 2.29], [2.93, 3.62, 2.4], [8.45, 4.94, 0.43], [8.41, 6.73, 5.51]], "Ti": [[4.65, 9.06, 9.45], [0.48, 0.45, 4.03], [6.72, 5.86, 0.93], [2.11, 5.2, 3.26], [10.27, 8.88, 7.74], [9.27, 5.82, 9.48], [7.62, 3.19, 7.8], [8.03, 10.32, 3.01], [0.37, 3.39, 5.83], [9.9, 3.8, 1.02], [1.61, 7.95, 4.86], [2.72, 6.58, 7.74], [7.74, 5.19, 4.53], [8.44, 8.6, 5.37], [7.73, 8.98, 10.17], [1.27, 3.85, 8.6], [6.06, 1.93, 5.3], [6.53, 10.0, 7.23], [2.58, 0.89, 9.58], [0.86, 8.43, 10.19], [6.89, 2.82, 2.51], [3.01, 2.16, 3.58], [9.26, 0.82, 6.51], [7.67, 1.29, 10.4], [3.33, 0.01, 6.26], [10.15, 6.19, 6.19], [4.99, 10.53, 1.61], [2.84, 7.81, 1.57], [0.28, 1.07, 1.13], [4.8, 4.62, 5.44]]}}, "density": {"method": "The volume that VASP's r²SCAN+rVV10 gave after the learned potential's quench.", "known_error": "It was 4% from the measured density (root mean square) in 45 oxide glasses and dense films.", "g_per_cm3": 4.65}, "thermal_conductivity": {"method": "Calculated by the harmonic theory of Allen and Feldman, in r²SCAN+rVV10 without spin, by our plane-wave PAW DFT code. That relaxed the cell's atoms again at its volume, to 0.003 eV/Å, and found its force constants by perturbation theory, at 500 eV and Γ. They were interpolated to 4×4×4 wavevectors, with the long-ranged forces of the Born charges. A mode's diffusivity sums its couplings to the others by the heat flux, and we gave that sum's delta function a Gaussian's standard deviation of 1.2 meV, which is four spacings of the lower half of the modes. The modes have Bose–Einstein statistics, and the structure is frozen at every temperature. Anharmonicity, the long free paths of sound waves, any electrons' heat and a film's interfaces are left out.", "known_error": "It usually reads low, and it failed its check on films. For about 55 bulk oxide glasses at room temperature, it gave a median 0.8 of the measured value, and 0.65 to 1.1 for eight in ten. About a quarter of those were measured as diffusivities, which we multiplied by our own heat capacities. For 19 oxide and nitride films the median was 0.8 too, but that range was 0.5 to 1.6, and it predicted the changes between one laboratory's films no better than assuming none. In–Zn and In–Ga–Zn oxides read 0.45 to 0.75, and no oxide of Hf or Zr could be checked. Other temperatures are nearly unchecked, and the cold values can be much lower still, as Si₃N₄'s was at 100 K.", "at_300_k_w_per_m_k": 1.09, "along_x_y_and_z_at_300_k_w_per_m_k": [1.03, 1.15, 1.09], "by_temperature_w_per_m_k": {"100 K": 0.496, "150 K": 0.728, "200 K": 0.892, "250 K": 1.01, "300 K": 1.09, "400 K": 1.19, "500 K": 1.25, "600 K": 1.28}}, "dielectric_response": {"method": "Perturbation theory in r²SCAN+rVV10 by our DFT code, on a shifted 2×2×2 mesh, with the ions' part from the harmonic modes at Γ. One soft mode can dominate that part in a cell.", "known_error": "These weren't themselves checked against measurements. In 356 oxide cells both constants were a median 2% above those of a method in VASP, whose static constant erred by about 25% against measured oxides. That one was 1.6 to 1.8 times too high for five of nine films with much La or Zr, and only 0.4 to 0.6 of the four highest measured constants, those of Nb₂O₅, SrTa₂O₆, LaLuO₃ and a bismuth borate.", "electronic_dielectric_constant": 5.63, "static_dielectric_constant": 34.6, "mean_born_charges_e": {"Bi": 4.64, "O": -2.69, "Ti": 5.29}}, "run_times": ["r²SCAN+rVV10 relaxation, perturbation theory with a field and Allen–Feldman sums in our DFT code (100 atoms): 568 s on 16 vCPUs (AMD EPYC)."]}